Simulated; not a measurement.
{"formula": "Ba6Cu2In", "space_group": "Immm", "property": "Bader charges", "method": {"name": "r²SCAN, with Bader's analysis of the density", "program": "our DFT code", "known_error": "In our tests on over 100 crystals, our DFT code's and VASP's mean charges of an element differed by 0.01 e in the median, and by about 0.3 e at most, in perchlorates, where our DFT code's match a calculation with all the electrons."}, "notes": ["Sites are numbered by element in the order of the structure's list, and are given only where an element's atoms differ by 0.05 e or more.", "A Bader charge is not an oxidation state: in a salt it's usually smaller, and in an alloy it also counts how the atoms share the space.", "Our own script averages the atoms' charges, and gives any maximum of the density on a bond between two like atoms of a non-metal or metalloid to those atoms.", "Electrons between the atoms, as in an electride, count as an atom's unless the density has a maximum there."], "structure": {"cell": {"a": 10.8, "b": 11.801, "c": 11.77}, "sites": [["Ba", "8l", 0, 0.3144, 0.2444], ["Ba", "8m", 0.1883, 0, 0.1655], ["Ba", "8n", 0.2784, 0.3258, 0], ["Cu", "4g", 0, 0.1752, 0], ["Cu", "4i", 0, 0, 0.3977], ["In", "2b", 0, 0.5, 0.5], ["In", "2d", 0.5, 0, 0.5]], "relaxed_in": "r²SCAN", "starting_structure": "a calculated one from the Alexandria database"}, "values": {"mean_charges_e": {"Ba": 0.8, "Cu": -1.24, "In": -2.04}, "charges_of_unlike_sites_e": {"Ba1": 0.69, "Ba2": 0.86, "Ba3": 0.86, "Cu1": -1.28, "Cu2": -1.21, "In1": -2.15, "In2": -1.93}, "mean_basin_volumes_Å3": {"Ba": 39.0, "Cu": 36.3, "In": 62.2}, "electrons_outside_the_atoms_per_formula_unit": 0.3}, "ground_state": {"method": "r²SCAN", "program": "our DFT code", "energy_above_hull_meV_per_atom": 53, "magnetic_order": "none"}, "notes_on_the_results": {"notes": ["The density has maxima away from the nuclei, whose 0.30 electrons per formula unit belong to no atom."]}, "run_times": {"this_property": ["Our DFT code, r²SCAN single point with Bader charges (18 atoms, 5×5×5 k-mesh): 46 s on 16 vCPUs (Intel Xeon)."]}}